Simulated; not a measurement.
{"formula": "Sr2Pt4AgIn3", "space_group": "P-4m2", "property": "Bader charges", "method": {"name": "r²SCAN, with Bader's analysis of the density", "program": "our DFT code", "known_error": "In our tests on over 100 crystals, our DFT code's and VASP's mean charges of an element differed by 0.01 e in the median, and by about 0.3 e at most, in perchlorates, where our DFT code's match a calculation with all the electrons."}, "notes": ["Sites are numbered by element in the order of the structure's list, and are given only where an element's atoms differ by 0.05 e or more.", "A Bader charge is not an oxidation state: in a salt it's usually smaller, and in an alloy it also counts how the atoms share the space.", "Our own script averages the atoms' charges, and gives any maximum of the density on a bond between two like atoms of a non-metal or metalloid to those atoms.", "Electrons between the atoms, as in an electride, count as an atom's unless the density has a maximum there.", "The values leave out spin–orbit coupling."], "structure": {"cell": {"a": 4.322, "c": 11.99}, "sites": [["Sr", "2g", 0, 0.5, 0.2608], ["Pt", "1a", 0, 0, 0], ["Pt", "1b", 0.5, 0.5, 0], ["Pt", "2g", 0, 0.5, 0.6457], ["Ag", "1c", 0.5, 0.5, 0.5], ["In", "1d", 0, 0, 0.5], ["In", "2g", 0, 0.5, 0.8676]], "relaxed_in": "r²SCAN", "starting_structure": "a calculated one from the Alexandria database"}, "values": {"mean_charges_e": {"Sr": 1.43, "Pt": -1.07, "Ag": -0.11, "In": 0.51}, "charges_of_unlike_sites_e": {"Pt1": -0.86, "Pt2": -0.85, "Pt3": -1.28, "In1": 0.54, "In2": 0.49}, "mean_basin_volumes_Å3": {"Sr": 18.8, "Pt": 26.6, "Ag": 20.1, "In": 19.9}}, "ground_state": {"method": "r²SCAN", "program": "our DFT code", "energy_above_hull_meV_per_atom": 57, "magnetic_order": "none"}, "run_times": {"this_property": ["Our DFT code, r²SCAN single point with Bader charges (10 atoms, 384 k-points): 36 s on 4 vCPUs (Intel Xeon)."]}}